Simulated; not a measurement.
{"formula": "Y4NiRh", "space_group": "C2/c", "property": "orbital make-up of the electronic states", "method": {"name": "r²SCAN, with Löwdin's projections of the states", "program": "our DFT code", "known_error": "In our tests on 61 crystals, our DFT code and VASP agreed within 0.05 eV on a centre and 1 point on a share nine times in ten, but another choice of orbitals often changes a share by 10 to 60% of itself, and typically moves a centre by 0.1 eV, or by 0.3 for an early metal's d and 0.7 for a metal's p."}, "notes": ["Our DFT code projects the states on free atoms' orbitals, made orthogonal by Löwdin's method, and our own script averages over energy, so counts and shares are approximate.", "A shell's centre is the mean energy of the middle 80% of its filled states, over all its element's atoms, and its marks are the means around their 10% and 90% points. Its count includes its share of the bonds, so a formally empty shell has one too.", "Energies are from the Fermi level, and states are counted down to −12 eV, or −17 for Y 4d. A shell may have gaps between its marks, so its centre is a mean and needn't be a level. Weight in a distant band can pull a mark far out, and the centre too.", "Densities of states are of both spins, and are converged to about 5%, except beside narrow peaks and in dips. Those at the Fermi level are averaged over about 0.1 eV, so beside a steep edge they take in its tail.", "The rest of the states lies in shells that aren't named, such as most elements' outer s, or in no orbital, as between the atoms. Most metals' empty p shells aren't projected on, so their neighbours' counts and shares take in part of that weight.", "The d shell of Y is wide enough to take in part of the neighbours' states, so its weight in the filled states and at the Fermi level can be too high."], "values": {"filled_shells": {"Y 4d": {"electrons_per_atom": 2.0, "centre_eV": -1.75, "lower_mark_eV": -3.2, "upper_mark_eV": -0.2}, "Ni 3d": {"electrons_per_atom": 8.9, "centre_eV": -2.06, "lower_mark_eV": -2.7, "upper_mark_eV": -1.4}, "Rh 4d": {"electrons_per_atom": 8.4, "centre_eV": -2.7, "lower_mark_eV": -3.2, "upper_mark_eV": -2.0}}, "states_at_the_fermi_level_per_eV_per_atom": 0.93, "mean_states_per_eV_per_atom_in_ranges_from_the_fermi_level": {"−1.5 to 0 eV": 0.66, "−0.3 to 0 eV": 1.04, "0 to 0.3 eV": 0.98, "0 to 1.5 eV": 1.16}, "shares_at_the_fermi_level_percent": {"Y 4d": 71, "Rh 4d": 5, "Ni 3d": 5, "the rest": 20}, "states_at_the_fermi_level_per_eV_per_atom_of_its_element": {"Y 4d": 0.98, "Ni 3d": 0.26, "Rh 4d": 0.26}}, "structure": {"cell": {"a": 8.857, "b": 13.266, "c": 6.328, "beta": 126.37}, "sites": [["Y", "8f", 0.1371, 0.1811, 0.1098], ["Y", "8f", 0.2037, 0.4383, 0.2679], ["Ni", "4e", 0, 0.9969, 0.25], ["Rh", "4e", 0, 0.6372, 0.25]], "relaxed_in": "r²SCAN", "starting_structure": "a calculated one from the Alexandria database"}, "ground_state": {"method": "r²SCAN", "program": "our DFT code", "energy_above_hull_meV_per_atom": 68, "magnetic_order": "none"}, "notes_on_the_results": {"notes": ["Within 1.5 eV of the Fermi level the density of states, per eV and atom and averaged over about 0.1 eV, is highest (1.42) at +1.00 eV. Within 1.5 eV of the Fermi level it is lowest (0.42) at −0.95 eV."]}, "run_times": {"this_property": ["Our DFT code, r²SCAN single point with density of states (12 atoms, 7×7×7 k-mesh, 12×12×12 k-mesh for the density of states): 2.1 min on 16 vCPUs (Intel Xeon)."]}}